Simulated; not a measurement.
{"formula": "AgInSnSe4", "space_group": "I-4", "property": "Pockels effect", "method": {"name": "r²SCAN perturbation theory for χ⁽²⁾, the Raman tensors and the Born charges, and r²SCAN+rVV10 finite displacements for the vibrations at Γ, in a clamped cell at 0 K and at low optical frequency", "program": "The DFT code, with our own scripts for combining those by Veithen, Gonze and Ghosez's formula", "known_error": "In our tests on three crystals whose gaps in r²SCAN are under 1.5 eV, CdSe's r was 0.9 times the measured one, GaAs's 1.4 times, and CuCl's had the wrong sign."}, "notes": ["r is in Voigt's notation, with x, y and z along a, b and c. Symmetry gives the entries that aren't listed, and all change sign in the inverted crystal.", "Each largest value is over all polarisations of the light and directions of the field. The field's sense, which isn't given, is the one that makes r positive, and its parts' signs follow that.", "A field E changes the refractive index n by −n³rE/2.", "The values leave out spin–orbit coupling.", "The remaining notes are on the crystal's structure and ground state.", "r²SCAN+rVV10 puts Cu's and Ag's filled d levels too high, so such a compound's gap is typically 0.6 to 1.1 eV too narrow, and can close."], "structure": {"cell": {"a": 5.866, "c": 11.311}, "sites": [["Ag", "2a", 0, 0, 0], ["In", "2c", 0, 0.5, 0.25], ["Sn", "2b", 0, 0, 0.5], ["Se", "8g", 0.218, 0.2672, 0.6374]], "relaxed_in": "r²SCAN+rVV10", "starting_structure": "a calculated one from the Materials Project"}, "values": {"largest_r_pm_per_V": 7.46, "largest_n3r_pm_per_V": 165, "largest_n3r_over_the_permittivity_along_the_field_pm_per_V": 15.4, "of_the_largest_r": {"light_polarised": "at θ = 51° from z and φ = −32° from x", "field": "at θ = 62° from z and φ = −31° from x", "electrons_part_pm_per_V": 5.48, "ions_part_pm_per_V": 1.98, "clamped_permittivity_along_the_field": 10.8, "vibrations_that_give_most": [{"frequency_cm-1": 44, "part_pm_per_V": 0.79, "kinetic_energy": "47% on Ag, 38% on Se and 15% on In"}, {"frequency_cm-1": 136, "part_pm_per_V": 0.79, "kinetic_energy": "62% on Se and 33% on Ag"}, {"frequency_cm-1": 226, "part_pm_per_V": -0.45, "kinetic_energy": "57% on Se and 42% on Sn"}]}, "r_pm_per_V": {"r41": -6.0, "r63": -5.2, "r51": 3.08, "r13": 2.48}, "electrons_parts_pm_per_V": {"r41": -4.19, "r63": -4.24, "r51": 2.26, "r13": 2.29}, "ions_parts_pm_per_V": {"r41": -1.82, "r63": -0.96, "r51": 0.82, "r13": 0.18}, "refractive_indices_for_light_polarised": {"across c": 2.797, "along c": 2.817}}, "ground_state": {"method": "r²SCAN+rVV10", "program": "dft", "energy_above_hull_meV_per_atom": 6, "magnetic_order": "none"}, "notes_on_the_results": {"notes": ["The electrons' response keeps r²SCAN's own gap, which is about 1.1 eV on its k-mesh, though a mesh can miss the band edges. The cell is clamped, as above its acoustic resonances, so the part that a piezoelectric strain adds is left out.", "The product n³r is largest for about the same light and field as r.", "The ratio of n³r to the clamped permittivity along the field is largest for about the same light and field as r."]}, "run_times": {"this_property": ["r²SCAN DFPT Raman tensors and χ⁽²⁾ with their ground state (7 atoms, 4×4×4 k-mesh, 10×10×10 k-mesh for the density and further k-points of its own for the field's response): 11 min on 16 vCPUs (Intel Xeon).", "r²SCAN+rVV10 finite-difference Γ-point phonons with their ground state (7 atoms, 128 k-points): 70 s on 16 vCPUs (Intel Xeon).", "r²SCAN DFPT permittivity and Born charges with their ground state (7 atoms, 128 k-points, 432-point k-mesh for the density and further k-points of its own for the field's response): 3.4 min on 4 vCPUs (AMD EPYC 9R45).", "Together these used 3.4 vCPU-hours."]}}